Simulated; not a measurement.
{"formula": "InGa7As8", "space_group": "F-43m", "property": "point defect", "of": {"defect": "Ga on In's site"}, "method": {"name": "HSE06 supercell at one k-point, with the atoms held where r²SCAN left them after a search in PBEsol, and corrected for its size", "program": "VASP 6.6.1, with our DFT code for the band gap and the permittivities, and pydefect 0.10.1 for the correction", "known_error": "This sort of defect wasn't checked systematically, but donors' levels deeper than 0.1 eV were 0.3 eV from measured ones on average, and anion vacancies' 0.5 eV."}, "notes": ["Charges from +2 to −2 were calculated, in a supercell of 64 atoms whose images lie 11.4 Å apart. There, at one mean-value k-point, away from Γ, VASP relaxed twelve defect structures with PBEsol, and then, with r²SCAN, the best at each charge that the defect held. A relaxation stops, often at its first step in the second functional, once it is predicted to gain under 4 meV more in the first or 8 meV in the second, and that gain is counted. One that runs out of steps may have up to 50 meV left. The size correction (after Kumagai and Oba) uses a static permittivity of 14.1.", "VASP then ran HSE06 on one of the defect's structures and on the perfect cell, with the atoms held. Those are the states that were stable in r²SCAN or might become so, and the hybrid hasn't tested any other charge. The valence-band top is the perfect cell's highest level, moved by r²SCAN's step from its k-point to the true top, and the gap of 1.1 eV is HSE06's by our DFT code.", "An electron that might trap itself beside it wasn't sought. Only the nearest neighbours are listed, so longer bonds may be left out."], "values": {"host_band_gap_eV": 1.05, "stable_charges": [0], "transition_levels": []}, "structure": {"cell": {"a": 11.448}, "sites": [["In", "4a", 0, 0, 0], ["Ga", "4b", 0.5, 0.5, 0.5], ["Ga", "24g", 0.0001, 0.25, 0.25], ["As", "16e", 0.1298, 0.1298, 0.1298], ["As", "16e", 0.625, 0.625, 0.625]], "relaxed_in": "r²SCAN", "starting_structure": "an ordered model of a disordered alloy, made by putting other elements into a structure from the Materials Project or the Crystallography Open Database and relaxing it with the learned potential PET-OMat"}, "ground_state": {"method": "r²SCAN", "program": "our DFT code", "energy_above_hull_meV_per_atom": 14, "magnetic_order": "none"}, "notes_on_the_results": {"notes": ["The defect is neutral at every Fermi level, with no level found in the gap. No positive state was found to be stable in the gap. No negative state was found to be stable in the gap.", "Counting from the valence-band top, the study from r²SCAN's energies, in the same gap, has no level in the gap.", "At a charge of 0, it has 4 As at 2.44 Å, where In had 4 As at 2.57 Å.", "The remaining notes are on the crystal's structure and ground state.", "At its size, the gap in r²SCAN is typically 20 to 40% too narrow, by our tests, and can be under half the real one."]}, "run_times": {"this_property": ["Our DFT code, r²SCAN single point (16 atoms, 3×3×3 k-mesh): 6 s on 4 vCPUs (AMD EPYC).", "Our DFT code, HSE06 single point (16 atoms, 4×4×4 k-mesh): 68 s on 16 vCPUs (AMD EPYC).", "Our DFT code, r²SCAN single point with band energies (16 atoms, 4×4×4 k-mesh, bands at 4 k-points): 10 s on 4 vCPUs (AMD EPYC).", "Our DFT code, r²SCAN DFPT Γ-point phonons, permittivity and Born charges with their ground state (16 atoms, 5×5×5 k-mesh, 5×5×5 k-mesh for the density and further k-points of its own for the field's response): 1.9 min on 16 vCPUs (AMD EPYC).", "pydefect, finite-size charge corrections, 11 runs: 2 to 4 s each on 4 vCPUs (AMD EPYC), summing to 32 s.", "Its runs, timed or not, include those on the perfect crystal, and the semilocal search for the defect's structures."]}}